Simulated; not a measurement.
{"formula": "HfO2", "space_group": "Pbca", "property": "lattice thermal conductivity", "of": {"temperature_K": 300}, "method": {"name": "the phonons' Boltzmann equation with three-phonon, four-phonon and isotope scattering, and wave-like tunnelling between branches, on forces from r²SCAN", "program": "The DFT code, phono3py 4.13 and FourPhonon 1.3, with our own scripts for the force constants", "known_error": "In our test of r²SCAN near 300 K on 44 crystals that are bonded in three dimensions, it lay typically 13% above single crystals' measured values and 50% above polycrystals', and one in ten was off by a factor of 2."}, "notes": ["The conductivity is a mean over directions, for the perfect lattice as it is at 0 K, whether or not that survives to this temperature.", "The force constants were fitted to the forces in 58 randomly displaced supercells, with Born charges found by perturbation theory with r²SCAN.", "The strongest bonds set the cubic forces' share, which says little of a loosely held atom.", "The carriers' medians are weighted by the heat that each mode carries, and that of the free path needn't be the product of the other two. These medians follow whichever modes still carry the heat, so more scattering can raise them.", "Branches are counted from the lowest at each wavevector.", "The phonons' mesh has 315 wavevectors, and a listed mode's share of the heat is that of all its equivalent wavevectors together. The modes nearest Γ also stand for the longer waves that the mesh misses, so their shares, and those of the lowest frequencies, depend on the mesh.", "Tunnelling between branches is in the conductivity, and is left out of the shares of the heat and of the medians. Tunnelling isn't calculated again for any figure in grains, with one isotope or without four-phonon scattering.", "The grains' walls are taken to scatter every phonon.", "Wavevectors q are in the reciprocal axes of the conventional cell.", "The values leave out spin–orbit coupling.", "The remaining notes are on the crystal's structure and ground state.", "The measured crystal that matches it was made under high pressure, and may be only metastable at normal pressure.", "A real form can lie above another if it is made at high pressure or temperature. DFT can also misrank two forms, as r²SCAN puts rutile above anatase, and hcp Co above bcc.", "The gap in r²SCAN is typically 20 to 30% too narrow, by our tests."], "values": {"conductivity_W_per_m_K": 15, "conductivity_by_axis_W_per_m_K": {"a": 16, "b": 13, "c": 15}, "isotopically_pure_conductivity_W_per_m_K": 15, "conductivity_in_100_nm_grains_W_per_m_K": 8.3, "lattice_thermal_diffusivity_mm2_per_s": 5.2, "isochoric_heat_capacity_MJ_per_m3_K": 2.83, "heat_carriers": {"median_free_path_nm": 69, "median_speed_km_per_s": 3.0, "median_lifetime_ps": 20, "percent_of_heat_capacity_that_carries_half_the_heat": 0.9}, "frequency_below_which_heat_is_carried_cm-1": {"50%": 71, "90%": 181}, "percent_of_heat_by_frequency_cm-1": {"0 to 50": 34, "50 to 100": 35, "100 to 150": 14, "150 to 200": 9, "200 to 250": 2, "250 to 300": 1, "300 to 350": 1, "over 350": 4}, "percent_of_heat_by_branch": {"1": 20, "2": 23, "3": 21, "4": 4, "5": 5, "6": 1, "7 to 72": 27}, "modes_that_carry_the_most_heat": [{"branch": 3, "at": "q = (0, 1/5, 0)", "equivalent_wavevectors": 2, "frequency_cm-1": 40, "speed_km_per_s": 5.9, "lifetime_ps": 110, "percent_of_heat": 4.2}, {"branch": 3, "at": "q = (1/9, 0, 0)", "equivalent_wavevectors": 2, "frequency_cm-1": 45, "speed_km_per_s": 6.0, "lifetime_ps": 89, "percent_of_heat": 3.9}, {"branch": 2, "at": "q = (1/9, 1/5, 0)", "equivalent_wavevectors": 4, "frequency_cm-1": 34, "speed_km_per_s": 3.2, "lifetime_ps": 150, "percent_of_heat": 3.2}, {"branch": 3, "at": "q = (0, 0, 1/7)", "equivalent_wavevectors": 2, "frequency_cm-1": 60, "speed_km_per_s": 6.3, "lifetime_ps": 46, "percent_of_heat": 2.9}, {"branch": 2, "at": "q = (1/9, 0, 1/7)", "equivalent_wavevectors": 4, "frequency_cm-1": 42, "speed_km_per_s": 3.4, "lifetime_ps": 96, "percent_of_heat": 2.6}, {"branch": 2, "at": "q = (1/9, 1/5, 1/7)", "equivalent_wavevectors": 8, "frequency_cm-1": 47, "speed_km_per_s": 3.2, "lifetime_ps": 56, "percent_of_heat": 2.4}, {"branch": 3, "at": "q = (1/9, 1/5, 0)", "equivalent_wavevectors": 4, "frequency_cm-1": 57, "speed_km_per_s": 5.5, "lifetime_ps": 34, "percent_of_heat": 2.1}, {"branch": 1, "at": "q = (1/9, 1/5, 1/7)", "equivalent_wavevectors": 8, "frequency_cm-1": 43, "speed_km_per_s": 3.0, "lifetime_ps": 56, "percent_of_heat": 2.0}], "heat_capacity_weighted_anharmonic_linewidth_percent_of_frequency": 1.4, "cubic_forces_at_classical_thermal_displacements_percent_of_harmonic": 12, "four_phonon_percent_of_heat_carrying_phonons_scattering": 3, "tunnelling_percent_of_conductivity": 4}, "measured": ["Measured on HfO2 (phase not stated): thermal conductivity 1.14 W/(m K) (298 to 698 K).", "Measured on HfO2 (monoclinic, P21/c): thermal conductivity 1.14 W/(m K).", "Measured on HfO2 (phase not stated): thermal conductivity 1.7 W/(m K) (298 K, typical insulator ceramic, specific gravity 9.0).", "Measured on HfO2 (monoclinic, P21/c): thermal conductivity 1.67 W/(m K) (311 K).", "Measured on HfO2 (phase not stated): thermal conductivity 1.1 W/(m K) (298 K)."], "structure": {"cell": {"a": 5.063, "b": 10.012, "c": 5.23}, "sites": [["Hf", "8c", 0.2453, 0.1155, 0.0351], ["O", "8c", 0.0023, 0.0229, 0.7385], ["O", "8c", 0.1275, 0.7102, 0.3742]], "relaxed_in": "r²SCAN", "starting_structure": "a measured one from the Crystallography Open Database"}, "ground_state": {"method": "r²SCAN", "program": "dft", "energy_above_hull_meV_per_atom": 15, "magnetic_order": "none"}, "notes_on_the_results": {"notes": ["The conductivity would be 3% higher without four-phonon scattering, and unchanged in the relaxation-time approximation.", "Our own correction for the longest sound waves, which phono3py's mesh samples poorly, gives 14% of the conductivity.", "A separate calculation of its harmonic spectrum, by frozen waves, found no imaginary mode at its own wavevectors.", "The remaining notes are on the crystal's structure and ground state.", "The crystal lies 15 meV per atom above another structure of this formula, a measured one (COD 1528988) in space group P2_1/c."]}, "run_times": {"this_property": ["Drawing of randomly displaced supercells: 2 s on 4 vCPUs (Intel Xeon).", "r²SCAN single point, 62 runs: from 14 s (96 atoms, 4 k-points) to 73 s (120 atoms, 2×2×2 k-mesh) on 16 vCPUs, summing to 32 min.", "r²SCAN DFPT permittivity and Born charges with their ground state (24 atoms, 48 k-points, further k-points of its own for the field's response): 28 s on 16 vCPUs (AMD EPYC).", "phono3py and FourPhonon, phonon Boltzmann transport with three-phonon scattering and randomly sampled four-phonon processes, after a fit of force constants to given forces (24 atoms, 315 three-phonon q-points): 6.2 min on 16 vCPUs (Intel Xeon).", "Together these used 10 vCPU-hours."]}}